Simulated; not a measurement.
{"formula": "V5Al2", "space_group": "C2/m", "property": "magnetic ordering temperature, exchange couplings and magnons", "method": {"name": "r²SCAN linear response, with a classical Monte Carlo", "program": "The DFT code and UppASD 6.0.2"}, "notes": ["The spins are turned slightly, with all the electrons free to relax, and the energy is mapped on E = −Σ J e·e over pairs of unit vectors, so a positive J favours parallel spins.", "The Curie–Weiss temperature is much rougher than an ordering temperature, and can have the wrong sign where couplings compete.", "A coupling's neighbours are the number of such pairs that an atom of its first site has, on average.", "An element's sites are numbered as they come in the structure.", "The remaining notes are on the crystal's structure and ground state.", "r²SCAN can give a metal moments that are too large, or that the real one lacks, and can choose the wrong order."], "caution": "Some of these results are doubtful; see the notes after them.", "values": {"neel_temperature_K": 417, "mean_field_temperature_K": 651, "curie_weiss_temperature_K": -876, "model_keeps_the_order": true, "magnon_bandwidth_meV": 413, "fastest_magnon_speed_km_per_s": 110, "slowest_magnon_speed_km_per_s": 60, "mean_spins_with_what_they_induce_μB": {"V2": 1.31, "V3": 0.79}, "chief_couplings": [{"pair": "V2–V2", "distance_Å": 2.6, "neighbours": 2, "spins": "opposed", "J_meV": -49.5}, {"pair": "V2–V2", "distance_Å": 3.03, "neighbours": 1, "spins": "opposed", "J_meV": -47.5}, {"pair": "V2–V2", "distance_Å": 3.22, "neighbours": 2, "spins": "parallel", "J_meV": -12.2}, {"pair": "V2–V3", "distance_Å": 2.61, "neighbours": 2, "spins": "opposed", "J_meV": -30.1}, {"pair": "V2–V3", "distance_Å": 3.17, "neighbours": 1, "spins": "parallel", "J_meV": -3.3}, {"pair": "V3–V3", "distance_Å": 2.7, "neighbours": 2, "spins": "opposed", "J_meV": -25.3}, {"pair": "V3–V3", "distance_Å": 3.22, "neighbours": 2, "spins": "parallel", "J_meV": -18.5}, {"pair": "V3–V3", "distance_Å": 4.96, "neighbours": 2, "spins": "opposed", "J_meV": -9.8}]}, "structure": {"cell": {"a": 9.171, "b": 3.224, "c": 6.75, "beta": 97.73}, "sites": [["V", "2a", 0, 0, 0], ["V", "4i", 0.1469, 0, 0.4209], ["V", "4i", 0.3057, 0, 0.8679], ["Al", "4i", 0.4182, 0, 0.284]], "relaxed_in": "r²SCAN", "starting_structure": "a calculated one from the Alexandria database"}, "ground_state": {"method": "r²SCAN", "program": "dft", "energy_above_hull_meV_per_atom": 88, "magnetic_order": "antiferromagnetic"}, "notes_on_the_results": {"notes": ["The state that began with all its spins parallel has moments of quite other sizes and reversed spins on V3, and lies 24 meV per spin above this order in r²SCAN, which is far less than spins in those directions do in the model. So its spins don't follow the model, and none of these values can be relied on.", "In this calculation it is a metal.", "All of one atom's couplings add up to: V2 +194, V3 +129 meV. In such a sum each counts as positive where it favours this order. The model fades them out between 12 and 24 Å, and each sum is of the faded ones, though the chief couplings are given whole. Couplings that aren't listed change these sums markedly. In the model, parallel spins lie 187 meV per spin above this order, with the structure held.", "In the model this order is stable against every small turn, so no spiral, canting or other order lies lower.", "Pairs with the small moments of V3 carry 65% of the couplings. Such moments change their size as they turn, which the model leaves out, so the temperatures are rough. Couplings that oppose this order cancel 41% of those that favour it. The Monte Carlo's figure is sensitive to errors in that share.", "The magnons are from linear spin-wave theory without anisotropy. The higher magnons would be broadened by the electrons' spin flips.", "The response is on a k-mesh of 1,024 points, with a smearing of 0.1 eV.", "A metal's distant couplings converge slowly. In our test on 142 metals of up to 16 atoms, by the force theorem, a k-mesh 1.5 times as fine, with the couplings faded out by 36 Å, changed the mean-field temperature by a median 1%. It changed those stiffnesses and magnon speeds that we would give as values by a median 3%, and one in ten by over 14%, and it reversed the order's stability against small turns in 9 of the metals."]}, "run_times": {"this_property": ["r²SCAN single point (7 atoms, 162 k-points, spin-polarised, light settings): 13 s on 4 vCPUs (AMD EPYC).", "r²SCAN single point with exchange couplings (7 atoms, 1,024 k-points, spin-polarised): 58 min on 8 vCPUs (Intel Xeon).", "UppASD, classical Heisenberg Monte Carlo temperature scan with the model's ground state and spin waves (4 spins and 4,662 couplings per cell, supercells of some thousands of spins): 7.6 min on 4 vCPUs (AMD EPYC).", "Together these used 8.3 vCPU-hours."]}}